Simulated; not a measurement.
{"formula": "NiP2O6", "space_group": "C2/c", "property": "effective masses", "method": {"name": "r²SCAN+U without spin–orbit coupling or phonons, as the bare bands' conductivity masses, averaged over each edge's carriers at 300 K", "program": "The DFT code and BoltzTraP2 26.3.1"}, "notes": ["A carrier's mass is the harmonic mean over directions.", "The distance to the next band is the least at one k-point, among the states within 0.1 eV of the edge.", "The moments are held in their order, which a real crystal may have lost at 300 K. Another order, even of nearly the same energy, can halve or double a heavy mass.", "Values are capped at 50 mₑ. A heavier mass is only rough, and the interpolation's noise can make it far too light.", "These masses can depend strongly on the U, and with the same U two codes differed by a quarter in one of our tests. Real carriers in such a crystal may hop as small polarons, which are left out.", "The remaining notes are on the crystal's structure and ground state.", "In our tests on oxides of divalent Mn or Ni, the gap in r²SCAN with a U was mostly too narrow, by up to 1.8 eV.", "r²SCAN+U can choose the wrong magnetic order, or give one to a crystal that really has none."], "caution": "Some of these results are doubtful; see the notes after them.", "values": {"electron_mass_mₑ": "over 50", "electron_masses_by_direction_mₑ": {"at 17° from the normal to the bc plane": 34, "along b": "over 50", "at 17° from c": "over 50"}, "electron_density_of_states_mass_mₑ": 17, "effective_density_of_conduction_states_at_300_K_per_cm3": 1.8e+21, "distance_to_the_next_conduction_band_of_its_spin_eV": 0.0, "hole_mass_mₑ": 9.2, "hole_masses_by_direction_mₑ": {"at 8° from c": 7.4, "along b": 8.6, "at 8° from the normal to the bc plane": 14}, "hole_density_of_states_mass_mₑ": 6.8, "effective_density_of_valence_states_at_300_K_per_cm3": 4.4e+20, "distance_to_the_next_valence_band_of_its_spin_eV": 0.0}, "structure": {"cell": {"a": 11.643, "b": 8.23, "c": 9.891, "beta": 118.56}, "sites": [["Ni", "4c", 0.25, 0.25, 0], ["Ni", "4e", 0, 0.5569, 0.25], ["P", "8f", 0.0104, 0.2392, 0.4773], ["P", "8f", 0.1974, 0.0081, 0.6977], ["O", "8f", 0.0334, 0.3826, 0.4057], ["O", "8f", 0.0485, 0.2576, 0.9164], ["O", "8f", 0.0753, 0.1089, 0.1522], ["O", "8f", 0.146, 0.1451, 0.5674], ["O", "8f", 0.2002, 0.4158, 0.823], ["O", "8f", 0.2346, 0.0755, 0.8505]], "relaxed_in": "r²SCAN+U (U = 2.4 eV on Ni)", "starting_structure": "a calculated one from the Materials Project"}, "ground_state": {"method": "r²SCAN+U", "program": "dft", "energy_above_hull_meV_per_atom": 0, "magnetic_order": "antiferromagnetic"}, "notes_on_the_results": {"notes": ["Electrons: 33.9 mₑ at 17° from the normal to the bc plane, 170 along b and 190 at 17° from c, with a harmonic mean of 74. Their density-of-states mass, with all bands and valleys, is 17.1 mₑ. At the edge's own wavevector, the next band of its spin lies 0.06 eV higher. Among the states within 0.1 eV of the edge, that vertical distance falls to zero.", "The magnetic cell is twice as large as the crystal's primitive cell. That folds the bands, so the next band can be the same one, brought from another wavevector.", "The interpolation failed our checks on a uniform k-mesh of 72 points, so these masses are from one of 180, with any finer points near the band edges."], "on_the_method": {"known_error": "We have no test on magnets or on bands as narrow as its electrons' and holes', whose masses depend strongly on the functional and the U, and whose real carriers often hop as small polarons."}}, "run_times": {"this_property": ["r²SCAN+U single point with band energies, 17 runs (72 atoms, 60 k-points, spin-polarised): from 62 s (bands at 21 k-points) to 5.5 min (bands at 160 k-points) on 16 vCPUs (AMD EPYC), summing to 67 min.", "BoltzTraP2, band interpolation and Boltzmann transport, 2 runs (72 atoms, 46 bands): 8 s (192 irreducible k-points) and 12 s (615 irreducible k-points) on 4 vCPUs (AMD EPYC).", "Together these used 18 vCPU-hours."]}}